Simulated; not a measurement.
{"material": "amorphous In₄₃Ga₃₇Al₁₃Zn₇ oxide", "nominal_atomic_percent": {"Al": 5.27, "Ga": 15.01, "In": 17.44, "O": 59.43, "Zn": 2.84}, "how_its_cells_were_made": "The learned potential PET-MAD-S 1.6 cooled 6 melts of about 101 atoms (starting temperature 3200 to 3700 K) at 70 to 210 K/ps, with its pressure corrected to DFT's, to 45% of their starting temperature, and then to 300 K in a few ps. VASP, in r²SCAN+rVV10 without spin, then relaxed each glass's atoms and volume at 0 K. Springs kept the hot anions from pairing. So fast a quench leaves more disorder than a real glass has, and the composition may really crystallise or unmix.", "cells": 6, "density": {"method": "The volume that VASP's r²SCAN+rVV10 gave after the learned potential's quench.", "known_error": "It was 4% from the measured density (root mean square) in 45 oxide glasses and dense films.", "g_per_cm3": 5.81}, "thermal_conductivity": {"method": "Calculated by the harmonic theory of Allen and Feldman, in r²SCAN+rVV10 without spin, by our plane-wave PAW DFT code. That relaxed each cell's atoms again at its volume, to 0.003 eV/Å, and found its force constants by perturbation theory, at 500 eV and Γ. They were interpolated to 4×4×4 wavevectors, with the long-ranged forces of the Born charges. A mode's diffusivity sums its couplings to the others by the heat flux, and we gave that sum's delta function a Gaussian's standard deviation of 1.1 meV, which is four spacings of the lower half of the modes. The modes have Bose–Einstein statistics, and the structure is frozen at every temperature. Anharmonicity, the long free paths of sound waves, any electrons' heat and a film's interfaces are left out.", "known_error": "It usually reads low, and it failed its check on films. For about 55 bulk oxide glasses at room temperature, it gave a median 0.8 of the measured value, and 0.65 to 1.1 for eight in ten. About a quarter of those were measured as diffusivities, which we multiplied by our own heat capacities. For 19 oxide and nitride films the median was 0.8 too, but that range was 0.5 to 1.6, and it predicted the changes between one laboratory's films no better than assuming none. In–Zn and In–Ga–Zn oxides read 0.45 to 0.75, and no oxide of Hf or Zr could be checked. Other temperatures are nearly unchecked, and the cold values can be much lower still, as Si₃N₄'s was at 100 K.", "numerical_tests": "In tests on three to fourteen oxide cells each, other k-points, a higher cutoff or HSE06 moved the value at 300 K by under 2%. Twice the atoms moved Al₂O₃'s by 2%, and SiO₂'s by −1 ± 8%. VASP's force constants, with our own sum, agreed within 3% in two cells.", "at_300_k_w_per_m_k": 0.78, "its_standard_error_over_the_cells": 0.01, "by_cell_at_300_k_w_per_m_k": {"1": 0.802, "2": 0.756, "3": 0.797, "4": 0.814, "5": 0.757, "6": 0.755}, "thermal_diffusivity_at_300_k_mm2_per_s": 0.308, "by_temperature_w_per_m_k": {"100 K": 0.432, "150 K": 0.571, "200 K": 0.667, "250 K": 0.733, "300 K": 0.78, "400 K": 0.838, "500 K": 0.87, "600 K": 0.889}}, "minimum_thermal_conductivity": {"method": "Cahill and Pohl's formula, for comparison, with the speeds of sound from Voigt's averages of VASP's r²SCAN+rVV10 elastic constants. For those a learned potential proposed how the ions follow a strain.", "known_error": "For about 75 oxides and nitrides, the value at 300 K was a median 1.0 times the measured one, and 0.7 to 1.6 for eight in ten. Such cells' Young's moduli average about a fifth under the measured ones, so the speeds are probably a tenth low.", "longitudinal_and_transverse_speeds_km_per_s": [5.3, 2.73], "at_300_k_w_per_m_k": 0.99, "at_high_temperature_w_per_m_k": 1.1}, "thermodynamics": {"method": "Our harmonic sums over the same r²SCAN+rVV10 modes of our DFT code, at constant volume.", "known_error": "They weren't checked against measurements. They leave out anharmonicity, expansion, the glass transition and the configurational entropy.", "heat_capacity_j_per_g_k": {"100 K": 0.186, "150 K": 0.275, "200 K": 0.344, "250 K": 0.397, "300 K": 0.436, "400 K": 0.486, "500 K": 0.514, "600 K": 0.531}, "vibrational_entropy_at_300_k_j_per_k_and_mole_of_atoms": 20.2, "zero_point_energy_mev_per_atom": 68.1}, "vibrations": {"method": "Our sums over the same harmonic r²SCAN+rVV10 modes and Allen–Feldman diffusivities of our DFT code, with the cells pooled. A participation ratio is 1 where all atoms share a mode's energy equally.", "known_error": "They weren't checked against measurements. In four cells of various glasses, VASP's wavenumbers agreed within about 5 cm⁻¹ (root mean square). So small a cell describes the lowest band poorly, and overstates a localised mode's participation ratio.", "columns": ["per cent of the modes", "their mean diffusivity in mm²/s", "per cent of the conductivity at 300 K", "their mean participation ratio at Γ", "per cent of the infrared intensity at Γ, by the Born charges of every cell"], "by_wavenumber_per_cm": {"0 to 50": [1.5, 0.9, 5.7, 0.14, 0.2], "50 to 100": [8.0, 0.481, 16.3, 0.25, 1.2], "100 to 150": [10.9, 0.421, 19.0, 0.31, 2.3], "150 to 200": [9.4, 0.372, 14.1, 0.38, 3.4], "200 to 250": [8.6, 0.312, 10.5, 0.4, 6.2], "250 to 300": [7.6, 0.243, 6.9, 0.38, 5.8], "300 to 350": [6.6, 0.216, 5.0, 0.33, 7.5], "350 to 400": [6.1, 0.209, 4.2, 0.3, 7.3], "400 to 450": [5.8, 0.209, 3.7, 0.26, 11.1], "450 to 500": [5.6, 0.224, 3.5, 0.26, 11.1], "500 to 550": [5.9, 0.225, 3.4, 0.25, 13.3], "550 to 600": [5.6, 0.212, 2.8, 0.24, 7.3], "600 to 650": [5.1, 0.168, 1.8, 0.18, 5.8], "650 to 700": [4.7, 0.153, 1.4, 0.17, 6.3], "700 to 750": [4.0, 0.137, 0.9, 0.12, 4.7], "750 to 800": [2.7, 0.117, 0.5, 0.09, 3.5], "800 to 850": [1.4, 0.079, 0.2, 0.05, 2.2], "850 to 900": [0.6, 0.027, 0.0, 0.03, 0.8], "900 to 950": [0.1, 0.011, 0.0, 0.02, 0.1]}}, "dielectric_response": {"method": "Perturbation theory in r²SCAN+rVV10 by our DFT code, on a shifted 2×2×2 mesh, with the ions' part from the harmonic modes at Γ. One soft mode can dominate that part in a cell, so these are medians over every cell.", "known_error": "These weren't themselves checked against measurements. In 356 oxide cells both constants were a median 2% above those of a method in VASP, whose static constant erred by about 25% against measured oxides. That one was 1.6 to 1.8 times too high for five of nine films with much La or Zr, and only 0.4 to 0.6 of the four highest measured constants, those of Nb₂O₅, SrTa₂O₆, LaLuO₃ and a bismuth borate.", "electronic_dielectric_constant": 3.88, "static_dielectric_constant": 13.6, "mean_born_charges_e": {"Al": 2.81, "Ga": 2.94, "In": 3.23, "O": -2.04, "Zn": 2.1}}, "notes_on_the_results": {"remarks": ["1 of the 6 melts showed Bragg peaks at first, and ended amorphous only when cooled again, faster."]}, "run_times": ["r²SCAN+rVV10 relaxation, perturbation theory with a field and Allen–Feldman sums in our DFT code, 6 runs (99 to 101 atoms): 575 to 616 s each on 16 vCPUs (AMD EPYC)."]}